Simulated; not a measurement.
{"formula": "Ba3Ac2UAs6", "space_group": "C2/m", "property": "electric field gradients and quadrupole couplings", "method": {"name": "r²SCAN+rVV10", "program": "dft", "known_error": "In our tests on 74 crystals, 83 quadrupole couplings of various elements lay typically 10% from the measured ones, and within 25% four times in five, though small ones can be far off."}, "notes": ["The gradients are for atoms at rest. Vzz is the tensor's principal value of largest size. A coupling is the size of eQVzz/h, for the isotope's tabulated quadrupole moment Q (Stone, IAEA, INDC(NDS)-0833, 2021). A site's number counts its element's sites in the structure's order.", "Spin–orbit coupling is left out, which can move the gradients at and beside U. In our tests it moved some heavy elements' by next to nothing, and Bi's in Bi₂Se₃ by over half.", "We haven't compared a gradient at Ac with measurement, so the known error doesn't cover it.", "The remaining notes are on the crystal's structure and ground state.", "With spin–orbit coupling a gap in r²SCAN+rVV10 is usually too narrow, so it needn't be nearer the real one than the gap without."], "caution": "Some of these results are doubtful; see the notes after them.", "structure": {"cell": {"a": 7.768, "b": 13.432, "c": 7.946, "beta": 109.08}, "sites": [["Ba", "2a", 0, 0, 0], ["Ba", "4g", 0, 0.329, 0], ["Ac", "4h", 0, 0.1659, 0.5], ["U", "2d", 0, 0.5, 0.5], ["As", "4i", 0.2746, 0, 0.7149], ["As", "8j", 0.2209, 0.3503, 0.7143]], "relaxed_in": "r²SCAN+rVV10", "starting_structure": "a calculated one from the Alexandria database"}, "values": {"sites": {"Ba1": {"Vzz_1e21_V_per_m2": -9.52, "asymmetry": 0.95, "isotope": "137Ba", "quadrupole_coupling_size_MHz": 54.3, "highest_NQR_line_MHz": 31.0}, "Ba2": {"Vzz_1e21_V_per_m2": -6.36, "asymmetry": 0.03, "isotope": "137Ba", "quadrupole_coupling_size_MHz": 36.3, "highest_NQR_line_MHz": 18.1}, "Ac": {"Vzz_1e21_V_per_m2": 9.16, "asymmetry": 0.04}, "U": {"Vzz_1e21_V_per_m2": null}, "As1": {"Vzz_1e21_V_per_m2": -1.05, "asymmetry": 0.5, "Vzz_axis": "at 74° to its shortest bond (to U)", "isotope": "75As", "quadrupole_coupling_size_MHz": 7.91, "highest_NQR_line_MHz": 4.12}, "As2": {"Vzz_1e21_V_per_m2": -1.1, "asymmetry": 0.78, "Vzz_axis": "at 66° to its shortest bond (to U)", "isotope": "75As", "quadrupole_coupling_size_MHz": 8.25, "highest_NQR_line_MHz": 4.52}}}, "ground_state": {"method": "r²SCAN+rVV10", "program": "dft", "energy_above_hull_meV_per_atom": 49, "magnetic_order": "none"}, "notes_on_the_results": {"notes": ["In 10²¹ V/m², Vzz comes out as −1.18 (asymmetry 0.71) at U. That isn't given as a value, since the f shell may be partly filled, and this calculation can't be relied on for which of its orbitals are filled.", "By Löwdin's projections, As1's p orbital along the axis of Vzz holds 1.28 electrons, and the two across it 1.26 each on average; As2's p orbital along the axis of Vzz holds 1.28 electrons, and the two across it 1.26 each on average. These counts move charge from anions to cations, so they compare only between sites with like neighbours, and to about 0.03 electron. In our tests an imbalance of under 0.2 electron followed the gradient poorly.", "Where the asymmetry is near 1, Vzz's sign and axis say little.", "The remaining notes are on the crystal's structure and ground state.", "At its size, the gap in r²SCAN+rVV10 is typically 20 to 40% too narrow, by our tests, and can be under half the real one."]}, "run_times": {"this_property": ["r²SCAN+rVV10 single point with electric field gradients (12 atoms, 96 k-points): 48 s on 16 vCPUs (Intel Xeon).", "r²SCAN+rVV10 single point (12 atoms, 96 k-points): 43 s on 16 vCPUs (Intel Xeon).", "Together these used 24 vCPU-minutes."]}}